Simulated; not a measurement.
{"formula": "MoSi2", "space_group": "I4/mmm", "property": "dilute substitutional solute", "of": {"solute": "Sn"}, "method": {"name": "r²SCAN supercell, relaxed in a fixed cell and corrected for its strain", "program": "dft", "known_error": "In pure non-magnetic metals, plain r²SCAN missed 22 measured heats of solution by 0.13 eV on average and up to 0.5, 32 changes of volume by 0.6 Å³ and up to 3.8, with transition metals' the worst, and 18 bindings with a vacancy by 0.07 eV and up to 0.2, and all three heats at saturation were 0.3 to 0.7 eV too high; no compound was checked."}, "notes": ["One atom of Sn took the place of one of Si or Mo in a supercell of 60 atoms that repeats every 10.1 Å, and the atoms were relaxed in the fixed cell. Each of two unlike sites was calculated.", "No site between the atoms was calculated. Each relaxation kept its starting symmetry, so a lower form with less would have been missed. Zero-point motion and the entropy of vibrations are left out."], "caution": "Some of these results are doubtful; see the notes after them.", "structure": {"cell": {"a": 3.202, "c": 7.819}, "sites": [["Mo", "2a", 0, 0, 0], ["Si", "4e", 0, 0, 0.3353]], "relaxed_in": "r²SCAN", "starting_structure": "a measured one from the Crystallography Open Database"}, "values": {"replaces": "Si", "heat_of_solution_from_its_element_eV": 1.56, "chemical_potential_of_the_replaced_atom_for_that_heat_from_its_element_eV": -0.55, "heat_of_solution_at_saturation_eV": 1.56, "change_of_volume_Å3_per_solute_atom": 9.4, "strongest_binding_with_a_neighbouring_vacancy_that_is_not_rare_at_that_chemical_potential_eV": null}, "ground_state": {"method": "r²SCAN", "program": "dft", "energy_above_hull_meV_per_atom": 0, "magnetic_order": "none"}, "notes_on_the_results": {"notes": ["With a vacancy of Si at 2.58 Å, a check fails. The electrons or holes that it frees crowd the bands of so small a supercell, which can make its energy far too high. So any figure below for the binding energy is only as calculated, and doesn't count as a value.", "Its heat of solution on Si is 1.56 eV, counted from grey Sn (space group Fd-3m). That is for the growth of the host that favours the solute most, with a chemical potential, counted from the element at 0 K, of −0.55 eV for Si, in equilibrium with solid Mo₅Si₃ from the Materials Project. It would be 5.77 eV on Mo, in the growth that favours each. So those differences aren't site preferences. In a growth in which the host is poorest in Si, the Sn prefers the site of Si to that of Mo by 5.32 eV. In a growth in which the host is poorest in Mo, the Sn prefers the site of Si to that of Mo by 3.66 eV. None of the compounds of Sn that were calculated would form first in that growth, so the heat at saturation is the same. The higher that is, the less dissolves. r²SCAN puts grey tin about 0.1 eV too low beside the metal, which raises a heat that is counted from it.", "Relaxing moves the nearest atoms: 5 Si by 0.08 Å outwards on average; 5 Mo by 0.07 Å outwards on average. By the cell's stress and the host's bulk modulus, each atom of Sn would swell the crystal by 9.4 Å³, or 71% of a mean atom's volume. For the fixed cell's strain, 0.05 eV has been taken off its energy there. For so large a misfit, larger cells changed the heats by up to 0.2 eV in our tests. No moment was put on the solute.", "Its binding energy with a vacancy of Si at 2.58 Å is 0.53 eV, so they attract. There the Sn, which is on Si, moves 0.13 Å towards the empty site. With other neighbours it is 0.62 eV for Mo at 2.60 Å, 0.49 eV for Si at 2.63 Å and 0.46 eV for Mo at 2.62 Å. Each is counted from the solute and the vacancy in cells of their own, with every cell corrected for its strain. A lone vacancy takes 2.39 eV on Si and 3.61 eV on Mo, in the growth for which the heat of solution is given. A kind that takes over 0.3 eV more than the cheapest is rare, and its binding doesn't count.", "With the Sn on Mo, a check fails. The electrons or holes that it frees crowd the bands of so small a supercell, which can make its energy far too high. That bears on no value, but does on any figure above for that site or pair."]}, "run_times": {"this_property": ["Choice of a supercell: 4 s on 16 vCPUs (Intel Xeon).", "r²SCAN single point, 3 runs (3 atoms, 4,000 k-points): 35 to 55 s each on 4 vCPUs (Intel Xeon), summing to 2.4 min.", "r²SCAN single point, 16 runs: from 20 s (59 atoms, 3×3×3 k-mesh, spin-polarised) to 4.0 min (59 atoms, 200 k-points) on 16 vCPUs (AMD EPYC), summing to 22 min.", "r²SCAN relaxation in a fixed cell, 16 runs (3×3×3 k-mesh): from 14 s (60 atoms, 6 steps) to 87 s (59 atoms, 7 steps) on 16 vCPUs (AMD EPYC), summing to 9.8 min.", "Together these used 8.6 vCPU-hours.", "Its runs, timed or not, include those on the perfect crystal, but not any shared ones behind its elements' energies and its competing phases."]}}